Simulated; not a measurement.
{"material": "amorphous Al₀.₅Ta₀.₅O₁.₇₁N₀.₁₉ on monolayer MoSe₂", "family": "amorphous insulators on monolayer channels", "design": {"channel": "MoSe2", "host": "Ta", "guest": "Al", "share": 0.5, "nitrogen": 0.1}, "what": "one cell of amorphous Al₀.₅Ta₀.₅O₁.₇₁N₀.₁₉", "formula": "Al19Ta19N8O64", "method": "Quenched from the melt with the learned potential PET-MAD, which also gave the vibrations, and relaxed with its cell in r²SCAN (our DFT code). The gap with vibrations is from one snapshot, so its difference from the gap at rest is noisy. A gap is at Γ. It passes over one filled level for every 20 anions, and up to as many empty ones that are spread over fewer than ten atoms. The optical permittivity is from r²SCAN in VASP.", "check_against_measurements": {"summary": "This method failed its check, against 20 barriers for holes by photoemission on MoS₂ and WS₂ of one or more layers. A change of insulator was 1.31 eV off (root mean square), where 0.5 was allowed and predicting no change gives 1.28. The values were 1.0 eV off, and the worst, one each of TiO₂ and ZnO, 2.5 eV. Three changes of channel on silica were 0.95 eV off, against 0.57. Six conduction edges by internal photoemission were from 0.4 eV too low to 1.4 eV too high. These figures are from before hydrogen was tethered to the anions in the melt. The channel's gap, which the barrier for electrons subtracts, is unchecked, as are the density, the permittivity and the bonds.", "properties": {}}, "caveats": ["By our own rule, a cell is partly crystallised if its cations' strongest Bragg peak is over half a perfect crystal's. Glassy ones have 0.15 to 0.4 of it, and some lie between.", "The hybrid's gaps of these glasses can miss those of real films by about 2 eV either way. Silica's is 9.9 eV against a measured 8.9 (Afanas'ev and Stesmans, 2000)."], "quench_ps": 14.4, "partly_crystallised": false, "density_g_cm3": 5.86, "optical_permittivity_zz": 3.84, "gap_ev": {"r2scan": 3.447, "hse06": 4.348, "dielectric_dependent_pbe0": 5.192, "dielectric_dependent_pbe0_with_vibrations": 5.239}, "cations": {"Al": {"anions_around": 4.368, "median_bond_angstrom": 1.803}, "Ta": {"anions_around": 5.474, "median_bond_angstrom": 1.961}}, "largest_force_left_ev_angstrom": 0.043, "structure_from_learned_potential": {"lattice_angstrom": [[11.316, 0.0, 0.0], [0.0, 11.316, 0.0], [0.0, 0.0, 11.316]], "sites_fractional": [["O", 0.908, 0.408, 0.5909], ["Ta", 0.5432, 0.7937, 0.1134], ["O", 0.3304, 0.2071, 0.5167], ["N", 0.308, 0.7701, 0.8046], ["O", 0.1594, 0.534, 0.1507], ["Ta", 0.0215, 0.0114, 0.6748], ["Ta", 0.6694, 0.5115, 0.2721], ["Ta", 0.7373, 0.1697, 0.9581], ["Ta", 0.4847, 0.2715, 0.1363], ["O", 0.0762, 0.5635, 0.6914], ["Al", 0.8457, 0.3879, 0.7425], ["O", 0.1649, 0.9768, 0.9012], ["N", 0.6043, 0.7607, 0.9445], ["O", 0.5253, 0.7719, 0.7134], ["O", 0.3896, 0.4054, 0.4439], ["O", 0.5863, 0.6312, 0.1366], ["Al", 0.5171, 0.498, 0.5243], ["O", 0.1996, 0.2082, 0.3349], ["O", 0.7231, 0.7006, 0.2997], ["O", 0.361, 0.9347, 0.6194], ["Al", 0.0012, 0.5062, 0.1756], ["Al", 0.1865, 0.0624, 0.2812], ["Al", 0.0727, 0.2955, 0.3703], ["O", 0.2678, 0.9594, 0.3553], ["O", 0.8186, 0.2896, 0.8694], ["O", 0.4094, 0.8492, 0.0307], ["O", 0.8931, 0.9169, 0.0514], ["Al", 0.287, 0.357, 0.5557], ["N", 0.0564, 0.8502, 0.7213], ["O", 0.6796, 0.4931, 0.9666], ["O", 0.2191, 0.7315, 0.5735], ["Al", 0.0472, 0.4705, 0.5646], ["O", 0.4999, 0.9862, 0.8526], ["O", 0.6874, 0.1719, 0.4782], ["O", 0.6495, 0.5573, 0.6082], ["Ta", 0.8035, 0.3024, 0.4901], ["N", 0.8939, 0.1596, 0.0393], ["Al", 0.351, 0.2745, 0.3494], ["N", 0.4837, 0.1863, 0.29], ["O", 0.0196, 0.3875, 0.2651], ["Al", 0.2805, 0.4473, 0.084], ["O", 0.4121, 0.5873, 0.6132], ["O", 0.043, 0.8096, 0.4453], ["O", 0.7869, 0.7865, 0.8045], ["Ta", 0.7492, 0.6619, 0.6825], ["Ta", 0.603, 0.7669, 0.4092], ["Al", 0.8511, 0.7421, 0.2113], ["Al", 0.9731, 0.2285, 0.8981], ["N", 0.5718, 0.4122, 0.1728], ["O", 0.607, 0.9374, 0.3835], ["O", 0.8211, 0.54, 0.7799], ["Ta", 0.1644, 0.8073, 0.8858], ["O", 0.1899, 0.774, 0.0442], ["Al", 0.4077, 0.4798, 0.7336], ["Ta", 0.5222, 0.5196, 0.0126], ["O", 0.9599, 0.4996, 0.0096], ["O", 0.8206, 0.7069, 0.0544], ["O", 0.984, 0.6586, 0.2386], ["O", 0.4639, 0.5495, 0.8579], ["O", 0.0648, 0.5891, 0.4676], ["O", 0.6839, 0.7742, 0.5446], ["O", 0.4171, 0.3824, 0.0053], ["O", 0.9997, 0.3665, 0.8048], ["Ta", 0.375, 0.7545, 0.6325], ["Al", 0.2408, 0.6674, 0.1425], ["O", 0.8776, 0.8792, 0.2804], ["N", 0.7594, 0.0933, 0.2458], ["O", 0.3273, 0.3396, 0.1973], ["O", 0.4329, 0.7801, 0.4699], ["O", 0.6704, 0.8943, 0.1184], ["Ta", 0.8957, 0.0412, 0.1655], ["O", 0.5093, 0.3883, 0.6504], ["Al", 0.4681, 0.1363, 0.8575], ["Ta", 0.76, 0.8479, 0.957], ["O", 0.1391, 0.3639, 0.5011], ["O", 0.3153, 0.134, 0.8048], ["Ta", 0.6272, 0.0975, 0.3437], ["O", 0.3661, 0.5876, 0.091], ["O", 0.2008, 0.4643, 0.9405], ["O", 0.9626, 0.1132, 0.788], ["O", 0.0559, 0.6778, 0.8823], ["Ta", 0.0539, 0.7221, 0.6065], ["O", 0.1607, 0.0808, 0.6289], ["O", 0.4954, 0.1437, 0.6758], ["Al", 0.0865, 0.6877, 0.3525], ["O", 0.2799, 0.4038, 0.6994], ["Ta", 0.0662, 0.5102, 0.8697], ["O", 0.3997, 0.1567, 0.005], ["O", 0.9395, 0.2352, 0.4286], ["O", 0.6234, 0.1913, 0.0735], ["O", 0.558, 0.5893, 0.3959], ["O", 0.8148, 0.512, 0.178], ["Ta", 0.2328, 0.1106, 0.9751], ["Al", 0.5914, 0.2658, 0.6953], ["Ta", 0.471, 0.8296, 0.8658], ["Al", 0.9632, 0.935, 0.3964], ["O", 0.7378, 0.3003, 0.6573], ["Al", 0.3359, 0.8262, 0.3488], ["O", 0.4645, 0.8013, 0.2626], ["O", 0.595, 0.229, 0.8499], ["O", 0.9334, 0.9993, 0.5356], ["O", 0.2294, 0.7212, 0.292], ["O", 0.7336, 0.0121, 0.9066], ["O", 0.0272, 0.0396, 0.2891], ["Al", 0.8093, 0.5513, 0.0241], ["O", 0.8874, 0.6844, 0.5969], ["N", 0.7249, 0.4078, 0.3908], ["Ta", 0.3358, 0.0926, 0.639], ["O", 0.2072, 0.0654, 0.1284], ["O", 0.1218, 0.2253, 0.9543]]}, "structure_after_r2scan": {"lattice_angstrom": [[11.204, 0.221, -0.109], [0.221, 11.38, -0.043], [-0.109, -0.043, 11.312]], "sites_fractional": [["O", 0.9059, 0.4073, 0.5889], ["Ta", 0.5371, 0.7998, 0.1148], ["O", 0.3339, 0.2006, 0.5122], ["N", 0.3065, 0.7701, 0.8053], ["O", 0.1592, 0.535, 0.1523], ["Ta", 0.0198, 0.0195, 0.6723], ["Ta", 0.6668, 0.5135, 0.2714], ["Ta", 0.7431, 0.1723, 0.9536], ["Ta", 0.4891, 0.273, 0.1283], ["O", 0.0755, 0.5571, 0.6895], ["Al", 0.847, 0.3873, 0.7424], ["O", 0.1659, 0.979, 0.9034], ["N", 0.5998, 0.7574, 0.9512], ["O", 0.5291, 0.7573, 0.7186], ["O", 0.3908, 0.3997, 0.4388], ["O", 0.5807, 0.6343, 0.141], ["Al", 0.525, 0.4926, 0.5181], ["O", 0.2018, 0.2089, 0.3278], ["O", 0.7221, 0.7039, 0.3037], ["O", 0.3637, 0.9288, 0.6247], ["Al", 0.002, 0.5095, 0.1773], ["Al", 0.1908, 0.0623, 0.28], ["Al", 0.0733, 0.2958, 0.3678], ["O", 0.267, 0.96, 0.3642], ["O", 0.8213, 0.2977, 0.8756], ["O", 0.4035, 0.8588, 0.0272], ["O", 0.8924, 0.9149, 0.0526], ["Al", 0.2926, 0.3514, 0.5515], ["N", 0.0559, 0.8589, 0.7194], ["O", 0.6792, 0.5019, 0.966], ["O", 0.2167, 0.7248, 0.5779], ["Al", 0.0446, 0.4684, 0.5624], ["O", 0.5066, 0.9821, 0.85], ["O", 0.6837, 0.1735, 0.4809], ["O", 0.6531, 0.5544, 0.6074], ["Ta", 0.8028, 0.3003, 0.4897], ["N", 0.8988, 0.156, 0.041], ["Al", 0.3521, 0.2751, 0.3402], ["N", 0.4871, 0.1878, 0.2818], ["O", 0.0201, 0.3895, 0.2635], ["Al", 0.2798, 0.4493, 0.0803], ["O", 0.4153, 0.5807, 0.6093], ["O", 0.039, 0.808, 0.4535], ["O", 0.7799, 0.7833, 0.8138], ["Ta", 0.7408, 0.6632, 0.6873], ["Ta", 0.5988, 0.7691, 0.4099], ["Al", 0.8485, 0.7445, 0.2186], ["Al", 0.9769, 0.2317, 0.9017], ["N", 0.5737, 0.4148, 0.1681], ["O", 0.6056, 0.9377, 0.3825], ["O", 0.8264, 0.5407, 0.7805], ["Ta", 0.1611, 0.8108, 0.8836], ["O", 0.1814, 0.7731, 0.0433], ["Al", 0.4155, 0.4725, 0.7281], ["Ta", 0.5201, 0.5228, 0.0137], ["O", 0.9585, 0.5085, 0.0117], ["O", 0.8155, 0.7107, 0.0637], ["O", 0.9829, 0.6584, 0.2439], ["O", 0.4629, 0.544, 0.8551], ["O", 0.0591, 0.5894, 0.4714], ["O", 0.6771, 0.7746, 0.549], ["O", 0.4178, 0.3845, 0.003], ["O", 0.0025, 0.3656, 0.806], ["Ta", 0.3736, 0.7461, 0.6334], ["Al", 0.2341, 0.668, 0.1439], ["O", 0.8794, 0.8812, 0.2823], ["N", 0.7636, 0.0948, 0.2496], ["O", 0.3276, 0.3396, 0.1912], ["O", 0.4287, 0.7774, 0.473], ["O", 0.6614, 0.9009, 0.1195], ["Ta", 0.899, 0.0395, 0.1668], ["O", 0.5196, 0.3826, 0.642], ["Al", 0.4728, 0.1335, 0.8482], ["Ta", 0.7551, 0.8511, 0.9633], ["O", 0.1405, 0.3623, 0.4987], ["O", 0.3153, 0.1277, 0.802], ["Ta", 0.6296, 0.0964, 0.3441], ["O", 0.3618, 0.5896, 0.0887], ["O", 0.196, 0.4685, 0.9381], ["O", 0.9615, 0.1198, 0.7887], ["O", 0.0521, 0.6835, 0.8676], ["Ta", 0.0486, 0.7198, 0.6156], ["O", 0.1592, 0.0836, 0.6244], ["O", 0.4963, 0.1386, 0.6761], ["Al", 0.0849, 0.6873, 0.3598], ["O", 0.2896, 0.3955, 0.6963], ["Ta", 0.0576, 0.5143, 0.8674], ["O", 0.4092, 0.1574, 0.9989], ["O", 0.9409, 0.2369, 0.4235], ["O", 0.6341, 0.1955, 0.0718], ["O", 0.5562, 0.5927, 0.3945], ["O", 0.8141, 0.5136, 0.1824], ["Ta", 0.2408, 0.1085, 0.9756], ["Al", 0.598, 0.2547, 0.6868], ["Ta", 0.4698, 0.8299, 0.8647], ["Al", 0.9655, 0.9373, 0.3985], ["O", 0.7467, 0.2919, 0.6592], ["Al", 0.3309, 0.8236, 0.3522], ["O", 0.4583, 0.803, 0.2641], ["O", 0.5988, 0.2264, 0.8437], ["O", 0.9291, 0.0082, 0.5327], ["O", 0.2248, 0.7214, 0.295], ["O", 0.736, 0.0132, 0.9073], ["O", 0.0331, 0.0351, 0.2895], ["Al", 0.8057, 0.5572, 0.03], ["O", 0.8819, 0.6907, 0.6064], ["N", 0.712, 0.4069, 0.3962], ["Ta", 0.3344, 0.0875, 0.6353], ["O", 0.2224, 0.0626, 0.1294], ["O", 0.1264, 0.2257, 0.9612]]}, "run_times": ["r²SCAN and HSE06 on the channel in our DFT code, 2 runs (3 to 12 atoms): 10 to 58 s each on 16 vCPUs (AMD EPYC).", "melt, quench and vibrations of the glass with PET-MAD, 6 runs (110 atoms): 1,590 to 1,681 s each on 4 vCPUs (AMD EPYC).", "r²SCAN relaxation of the glass in our DFT code, 6 runs (110 atoms): 153 to 321 s each on 16 vCPUs (AMD EPYC, Intel Xeon).", "levels of the glass in our DFT code, once with HSE06 and twice with dielectric-dependent PBE0, 6 runs (110 atoms): 190 to 351 s each on 16 vCPUs (AMD EPYC).", "melt and quench of the film with PET-MAD, 16 runs (140 atoms): 858 to 1,289 s each on 4 vCPUs (Intel Xeon).", "relaxation of the sheet on the film with PET-MAD and D3, 16 runs (176 atoms): 309 to 745 s each on 4 vCPUs (AMD EPYC, Intel Xeon).", "r²SCAN+rVV10 relaxation of the stack in our DFT code, 16 runs (176 atoms): 89 to 219 s each on 16 vCPUs (AMD EPYC, Intel Xeon)."]}